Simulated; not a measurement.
{"formula": "PdAu5Zn2", "space_group": "Pbam", "property": "electric field gradients and quadrupole couplings", "method": {"name": "r²SCAN", "program": "our DFT code", "known_error": "These runs use's own PAW data, which differ from the ground state's."}, "notes": ["The gradients are for atoms at rest. Vzz is the tensor's principal value of largest size. A coupling is the size of eQVzz/h, for the isotope's tabulated quadrupole moment Q (Stone, IAEA, INDC(NDS)-0833, 2021). A site's number counts its element's sites in the structure's order.", "Spin–orbit coupling is left out, which can move the gradients at and beside Au. In our tests it moved some heavy elements' by next to nothing, and Bi's in Bi₂Se₃ by over half."], "caution": "Some of these results are doubtful; see the notes after them.", "structure": {"cell": {"a": 5.713, "b": 11.329, "c": 4.015}, "sites": [["Pd", "2a", 0, 0, 0], ["Au", "2c", 0, 0.5, 0], ["Au", "4g", 0.0027, 0.25, 0], ["Au", "4h", 0.2493, 0.1246, 0.5], ["Zn", "4h", 0.2344, 0.8816, 0.5]], "relaxed_in": "r²SCAN", "starting_structure": "a calculated one from the Alexandria database"}, "values": {"sites": {"Pd": {"Vzz_1e21_V_per_m2": -4.19, "asymmetry": 0.01, "isotope": "105Pd", "quadrupole_coupling_size_MHz": 66.8, "highest_NQR_line_MHz": 20.0}, "Au1": {"Vzz_1e21_V_per_m2": -11.4, "asymmetry": 0.26, "Vzz_axis": "at 51° to its shortest bond (to Au)", "isotope": "197Au", "quadrupole_coupling_size_MHz": 151, "highest_NQR_line_MHz": 76.3}, "Au2": {"Vzz_1e21_V_per_m2": -11.5, "asymmetry": 0.08, "Vzz_axis": "at 40° to its shortest bond (to Au)", "isotope": "197Au", "quadrupole_coupling_size_MHz": 152, "highest_NQR_line_MHz": 76.1}, "Au3": {"Vzz_1e21_V_per_m2": -11.2, "asymmetry": 0.22, "Vzz_axis": "along c", "isotope": "197Au", "quadrupole_coupling_size_MHz": 149, "highest_NQR_line_MHz": 74.9}, "Zn": {"Vzz_1e21_V_per_m2": -0.33, "asymmetry": 0.4, "isotope": "67Zn", "quadrupole_coupling_size_MHz": 0.969, "highest_NQR_line_MHz": 0.282}}}, "ground_state": {"method": "r²SCAN", "program": "our DFT code", "energy_above_hull_meV_per_atom": 14, "magnetic_order": "none"}, "notes_on_the_results": {"notes": ["By Löwdin's projections in our DFT code, Au1's d orbitals hold 9.76 electrons, and dxy + dx²−y² − (dxz + dyz)/2 − dz² is +0.02, with z along the axis of Vzz; Au2's d orbitals hold 9.77 electrons, and dxy + dx²−y² − (dxz + dyz)/2 − dz² is +0.02, with z along the axis of Vzz; Au3's d orbitals hold 9.77 electrons, and dxy + dx²−y² − (dxz + dyz)/2 − dz² is +0.02, with z along the axis of Vzz. These counts move charge from anions to cations, so they compare only between sites with like neighbours, and to about 0.03 electron. A positive imbalance makes Vzz more positive, but uneven p orbitals, which aren't counted, often outweigh it.", "The gradient at Pd is what is left of large parts that cancel. In our repeats of gradients over 0.3 × 10²¹ V/m² that passed our other checks, our DFT code's and VASP's sizes differed by over a quarter at 3 of 36 sites of Pd.", "The gradient at Au1, Au2 and Au3 is less sure than the known error says. Those of linear gold(I) were 11 to 38% too small, and those of square-planar gold(III) up to 1.9 mm/s off, most of all where the measured one is near zero.", "At Pd and Zn, a coarser mesh of k-points may change the gradient by up to a quarter, or by 0.04 × 10²¹ V/m² where it is small."]}, "run_times": {"this_property": ["Our DFT code, r²SCAN single point with electric field gradients (16 atoms, 704 k-points): 4.1 min on 4 vCPUs (Intel Xeon).", "Our DFT code, r²SCAN single point with electric field gradients on a coarser k-mesh as a check (16 atoms, 324 k-points): 68 s on 4 vCPUs (Intel Xeon).", "Our DFT code, r²SCAN single point (16 atoms, 324 k-points): 16 s on 16 vCPUs (AMD EPYC).", "Together these used 25 vCPU-minutes."]}}